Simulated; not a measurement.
{"step": "SiCl3F* → SiCl3* + F*", "face": "NiSi(010)", "about": "Part of a network of reactions for the thermal atomic layer deposition of NiSi on itself. The slab was cut from the crystal at rev-vdW-DF2's lattice (a = 5.156, b = 3.364, c = 5.600 Å), and is 6.7 Å thick, with its lowest 40% of atoms held and Ni and Si outermost. In rev-vdW-DF2 its surface energy is 16% above that of the lowest face that was tried, (111), at chemical potentials midway between those of the film's equilibria with its two neighbouring solids. In rev-vdW-DF2's tests of this slab with Cl, CO and an adatom, a finer k-mesh than the energies' moved an energy of adsorption by up to 0.01 eV (0.9%), a wider cell (where the site was the same) by 0.05 eV (3.9%), and more held layers by 0.03 eV (2.3%), where the percentages are of those energies' mean size. Large adsorbates in the wide cell also shift the top atoms sideways, by up to 0.5 Å, which those tests don't cover. ", "method": "Plane-wave PAW DFT in our DFT code. rev-vdW-DF2 made the structures and vibrations, from starts that learned potentials proposed, and r²SCAN+rVV10, optB88-vdW and RPBE are single points on those structures. optB88-vdW is close kin to rev-vdW-DF2, so their agreement shows little, and RPBE has no dispersion, so it binds large fragments too weakly. A star marks what is adsorbed. Each fragment is alone in its cell on a clean face, where a film that grows is crowded and rough. Energies are electronic, with no zero-point energy unless they say so. The slab is Ni40Si40, with its lowest 32 atoms held, in a cell of 1.16 nm² by 25 Å, with a dipole correction. Its k-mesh is 2×2 shifted for structures and 3×3 shifted for energies, which are extrapolated from a Gaussian smearing of 0.2 eV. Each energy had a search for lower electronic states. rev-vdW-DF2's also tested for a magnet, and the other methods have spin only where it found one. Wavenumbers are with the slab held still, so by the reduced mass the stretch of a bond to one of its atoms is too low, by up to about half where that atom is much the lighter. Reactants and products are each at their lowest found, and apart, from runs that aren't among those timed here. For a metal complex that any cycle doses, a whole silane, H2, O2, O3 and N2O, that is only among the forms in which it lands from the gas. Free molecules and solids were relaxed in rev-vdW-DF2 too, in cells and meshes of their own, and each method has one cutoff for them and the slab. Atoms count as bonded within 1.22 times the sum of their covalent radii plus 0.1 Å, and hollows of different stacking aren't told apart.", "search": "The learned potential PET-MAD began 36 scans and 80 guesses with the bonds half made, and refined the lowest. Another learned potential climbed from 32 copies of the lowest tops. DFT tried 4 of the lowest paths, and a lower one may exist. Moves between sites and conformers are taken to be faster than the step. One calculator jumped between all these structures, which is the likely cause of any warning on its trajectory's energy.", "known_errors": ["Against 15 barriers of small molecules on Ru, Rh, Ir and NiAl, derived from measurements (three are those of functionals that match molecular beams, one of them RPBE), the mean absolute error was 0.41 eV (46% of the mean size) in rev-vdW-DF2, 0.50 (55%) in r²SCAN+rVV10, 0.35 (39%) in optB88-vdW and 0.16 (18%) in RPBE. On average rev-vdW-DF2 put the 7 from the gas 0.56 eV (77%) too low, the 5 splittings on the surface 0.29 eV (31%) too low and the 3 recombinations 0.28 eV (22%) too high. In rev-vdW-DF2, 29 differences between them of over 0.2 eV (0.87 on average) were 58% off, and 86% had the right sign. So rev-vdW-DF2 missed our pass mark (0.2 eV and 25%, with differences under 50% off and 85% right in sign). RPBE met it. Trends between faces are barely tested. No measured case had a halogen, a precursor or a large ligand, or was on Mo or a silicide.", "A random 162 steps were searched again on PET-MAD alone, about three times as hard and from another seed. In rev-vdW-DF2 its top was over 0.1 eV lower (about 14% of a typical barrier) in 24, and that much higher in 11. Only 10 of the lower ones were converged saddles that lead to the products, and those were at most 0.5 eV lower.", "As a test of the program alone, VASP made r²SCAN+rVV10 single points on the same structures for 1099 steps of smaller fragments without spin. Its barriers differed from our DFT code's by a mean 0.004 eV (0.6% of their mean size), and by at most 0.03."], "outcome": "On the lowest proposed path DFT couldn't converge this step's saddle, so the barrier is only an estimate, which may be too high or too low. The top is no stationary point: DFT relaxed it with its reacting coordinates held where PET-MAD's path was highest, and with springs on any other bond within the adsorbate that was about to part. ", "reaction_energy_eV": {"rev-vdW-DF2": -1.03, "r²SCAN+rVV10": -1.22, "optB88-vdW": -0.98, "RPBE": -0.66, "range": "0.56 eV, 58% of their mean size (0.24 eV without RPBE)", "signs": "agree"}, "in_rev-vdW-DF2": {"apart": {"SiCl3F*": "no bond to the slab", "SiCl3*": "Si to 1 Si; Cl to 1 Ni", "F*": "F to 1 Si"}, "at_the_top": {"bonds_to_the_slab_Å": {"F1–Si(s)": [1.89], "Si2–Si(s)": [2.41], "Cl3–Ni(s)": [2.36]}, "own_bonds_Å": {"F1–Si2": 1.85, "Si2–Cl3": 2.35, "Si2–Cl4": 2.09, "Si2–Cl5": 2.12}, "bader_charge_e": -0.85, "bader_charges_e": {"F1": -0.92, "Si2": 2.06, "Cl3": -0.59, "Cl4": -0.69, "Cl5": -0.72}, "work_function_eV": {"clean": 5.01, "with_it": 5.46}, "d_band_centre_of_the_bonded_atoms_when_clean_eV": -1.77, "largest_move_of_a_slab_atom_Å": 0.23, "wavenumbers_cm-1": "47i 19i 46 61 110 123 145 171 194 221 240 281 375 449 521", "structure_Å": "F1 0.00 0.00 1.69; Si2 0.95 1.47 2.31; Cl3 3.28 1.76 2.40; Cl4 1.02 0.51 4.17; Cl5 -0.28 3.09 2.88; Si(s) -0.83 -0.28 0.01; Si(s) 1.28 2.19 0.03; Ni(s) 3.50 1.38 0.08"}}, "notes": ["SiCl3F* is taken as it lands from the gas, with no full bond from its Si to the slab. A form with one may be much lower, and may be the one in which it lands on another face.", "In RPBE the reactant lies above the free molecule at this structure, so that method's rates here mean little."], "run_times": ["a search for a fragment's poses with the learned potential PET-MAD (85 atoms): 613 s on 16 vCPUs (AMD EPYC).", "a search for a step's saddles with the learned potential PET-MAD (85 atoms): 3,326 s on 16 vCPUs (AMD EPYC).", "rev-vdW-DF2 search for a saddle and its ends in our DFT code, with the learned potential PET-MAD choosing the steps (85 atoms): 5,365 s on 16 vCPUs (AMD EPYC).", "rev-vdW-DF2 relaxation of a slab in our DFT code (80 atoms): 40 s on 16 vCPUs (Intel Xeon).", "rev-vdW-DF2 single point on a slab in our DFT code, with a search for lower electronic states, 3 runs (80 to 85 atoms): 38 to 545 s each on 16 vCPUs (Intel Xeon).", "r²SCAN+rVV10 single point on a slab in our DFT code, with a search for lower electronic states, 2 runs (80 to 85 atoms): 153 to 477 s each on 16 vCPUs (Intel Xeon).", "optB88-vdW single point on a slab in our DFT code, with a search for lower electronic states, 2 runs (80 to 85 atoms): 35 to 40 s each on 16 vCPUs (AMD EPYC).", "RPBE single point on a slab in our DFT code, with a search for lower electronic states, 2 runs (80 to 85 atoms): 28 to 89 s each on 16 vCPUs (AMD EPYC, Intel Xeon).", "searches for saddles and their ends with a learned potential, and not DFT (85 atoms): 27 s on one shared H100.", "rev-vdW-DF2 force constants of an adsorbate by finite differences in our DFT code (85 atoms): 506 s on 16 vCPUs (Intel Xeon)."]}